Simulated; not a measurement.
{"formula": "Mg2Pd6Ag", "space_group": "P4_2/mnm", "property": "electric field gradients and quadrupole couplings", "method": {"name": "r²SCAN", "program": "our DFT code", "known_error": "In our tests on 74 crystals, 83 quadrupole couplings of various elements lay typically 10% from the measured ones, and within 25% four times in five, though small ones can be far off."}, "notes": ["The gradients are for atoms at rest. Vzz is the tensor's principal value of largest size. A coupling is the size of eQVzz/h, for the isotope's tabulated quadrupole moment Q (Stone, IAEA, INDC(NDS)-0833, 2021). A site's number counts its element's sites in the structure's order."], "caution": "Some of these results are doubtful; see the notes after them.", "structure": {"cell": {"a": 8.303, "c": 4.031}, "sites": [["Mg", "4f", 0.3239, 0.3239, 0], ["Pd", "4g", 0.3389, 0.6611, 0], ["Pd", "8i", 0.0043, 0.6652, 0], ["Ag", "2a", 0, 0, 0]], "relaxed_in": "r²SCAN", "starting_structure": "a calculated one from the Alexandria database"}, "values": {"sites": {"Mg": {"Vzz_1e21_V_per_m2": -0.27, "asymmetry": 0.7, "Vzz_axis": "at right angles to c", "isotope": "25Mg", "quadrupole_coupling_size_MHz": 1.28, "highest_NQR_line_MHz": 0.357}, "Pd1": {"Vzz_1e21_V_per_m2": 3.77, "asymmetry": 0.1, "isotope": "105Pd", "quadrupole_coupling_size_MHz": 60.1, "highest_NQR_line_MHz": 18.0}, "Pd2": {"Vzz_1e21_V_per_m2": 2.67, "asymmetry": 0.15, "isotope": "105Pd", "quadrupole_coupling_size_MHz": 42.6, "highest_NQR_line_MHz": 12.7}, "Ag": {"Vzz_1e21_V_per_m2": -5.04, "asymmetry": 0.14}}}, "ground_state": {"method": "r²SCAN", "program": "our DFT code", "energy_above_hull_meV_per_atom": 12, "magnetic_order": "none"}, "notes_on_the_results": {"notes": ["The gradient at Pd1 and Pd2 is what is left of large parts that cancel. In our repeats of gradients over 0.3 × 10²¹ V/m² that passed our other checks, our DFT code's and VASP's sizes differed by over a quarter at 3 of 36 sites of Pd and 12 of 55 of Pt.", "At Pd1, Pd2 and Ag, a coarser mesh of k-points may change the gradient by up to a quarter, or by 0.04 × 10²¹ V/m² where it is small."]}, "run_times": {"this_property": ["Our DFT code, r²SCAN single point with electric field gradients (18 atoms, 704 k-points): 33 s on 16 vCPUs (Intel Xeon).", "Our DFT code, r²SCAN single point with electric field gradients (18 atoms, 300 k-points): 54 s on 4 vCPUs (Intel Xeon).", "Together these used 12 vCPU-minutes."]}}